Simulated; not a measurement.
{"formula": "Y2Pt", "space_group": "C2/m", "property": "plasma frequency and Fermi velocity", "method": {"name": "r²SCAN", "program": "The DFT code and BoltzTraP2 26.3.1", "known_error": "In our tests on 28 metals, its plasma frequencies missed the measured ones by 13% in the median and were mostly too high, most of all in the magnets Fe and FeSn, at 1.7 and 2.6 times the measured."}, "notes": ["BoltzTraP2 interpolated the bands from 514 irreducible k-points. The sums over the Fermi surface are at 300 K, without spin–orbit coupling. The plasma frequency is Drude's, unscreened. All electrons are taken to have one mean free path λ, which isn't calculated. Correlations that make electrons heavier are left out.", "These are the figures of the magnetic order that is given, and can change much with that order."], "caution": "The crystal's structure or ground state is in some doubt; see the notes after the results.", "values": {"plasma_frequency_eV": 2.5, "rms_fermi_velocity_1e5_m_per_s": 3.12, "resistivity_times_mean_free_path_1e-16_ohm_m2": 26.3, "lowest_plasma_frequency_eV": 1.61, "highest_plasma_frequency_eV": 3.16, "resistivity_times_mean_free_path_along_best_axis_1e-16_ohm_m2": 16.4, "resistivity_times_mean_free_path_along_worst_axis_1e-16_ohm_m2": 57.3}, "structure": {"cell": {"a": 12.502, "b": 3.779, "c": 8.124, "beta": 124.67}, "sites": [["Y", "4i", 0.0863, 0, 0.3876], ["Y", "4i", 0.3354, 0, 0.9257], ["Pt", "4i", 0.3687, 0, 0.3061]], "relaxed_in": "r²SCAN", "starting_structure": "a calculated one from the Alexandria database"}, "ground_state": {"method": "r²SCAN", "program": "dft", "energy_above_hull_meV_per_atom": 44, "magnetic_order": "antiferromagnetic", "kind_of_order_is_decided_in_this_method": false}, "notes_on_the_results": {"notes": ["The plasma frequency is 3.16 eV along b, 2.49 at 4° from a and 1.61 at 4° from the normal to the ab plane, with a root mean square of 2.50. On their own k-mesh, these sums have 0.65 states per eV and atom at the Fermi level.", "The resistivity times λ is 16.4 × 10⁻¹⁶ Ω m² along b, 28.1 at 4° from a and 57.3 at 4° from the normal to the ab plane, with a harmonic mean of 26.3.", "The remaining notes are on the crystal's structure and ground state.", "The crystal lies 44 meV per atom above another structure of this formula, one from the Materials Project in space group Pnma.", "The magnetic order is undecided, since the lowest states are too close to rank with confidence. Only some starts reach its moments, and DFT often gives such a metal moments that the real one lacks, so this one's may not be real."]}, "run_times": {"this_property": ["r²SCAN single point with band energies, 5 runs (12 atoms, 324 k-points, spin-polarised): from 18 s (bands at 69 k-points) to 3.6 min (bands at 320 k-points) on 16 vCPUs, summing to 9.1 min.", "BoltzTraP2, band interpolation and Boltzmann transport, 3 runs (12 atoms, 18 bands): from 3 s (69 irreducible k-points) to 5 s (514 irreducible k-points) on 4 vCPUs (Intel Xeon), summing to 12 s.", "Together these used 2.4 vCPU-hours."]}}